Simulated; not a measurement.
{"formula": "Ti2AuGa", "space_group": "Cmmm", "property": "Mössbauer parameters", "of": {"nucleus": "197Au"}, "method": {"name": "r²SCAN", "program": "dft", "known_error": "Those of linear gold(I) were 11 to 38% too small, and those of square-planar gold(III) up to 1.9 mm/s off, most of all where the measured one is near zero. These runs use the DFT code's usual PAW data, as the ground state did."}, "notes": ["The hyperfine field rests on the calculated magnetic order, leaves out its orbital and dipolar parts, which can be as large, and isn't given as a value. It has hardly been tested at this nucleus, and may be several times off.", "Spin–orbit coupling is left out, which can move the gradients at and beside Au. In our tests it moved some heavy elements' by next to nothing, and Bi's in Bi₂Se₃ by over half.", "The gradients are those of the magnetic state, whose order, uneven filling of the orbitals or slight distortion can give a site a gradient or an asymmetry that the structure's symmetry forbids.", "A range runs over a site's atoms, which the magnetic state makes differ.", "The line was fitted to shifts from −1.47 to +2.45 mm/s, so one outside that range may be further off.", "The remaining notes are on the crystal's structure and ground state.", "r²SCAN can give a metal moments that are too large, or that the real one lacks, and can choose the wrong order."], "caution": "The crystal's structure or ground state is in some doubt; see the notes after the results.", "structure": {"cell": {"a": 5.677, "b": 7.894, "c": 2.911}, "sites": [["Ti", "4e", 0.25, 0.25, 0], ["Au", "2c", 0.5, 0, 0.5], ["Ga", "2d", 0, 0, 0.5]], "relaxed_in": "r²SCAN", "starting_structure": "a calculated one from the Alexandria database"}, "values": {"sites": {"Au": {"isomer_shift_mm_per_s": null, "quadrupole_splitting_mm_per_s": {"from": -1.72, "to": -1.52}, "Vzz_1e21_V_per_m2": {"from": -16.0, "to": -14.3}, "asymmetry": {"from": 0.16, "to": 0.28}, "Vzz_axis": "along b", "contact_hyperfine_field_T": null}}}, "ground_state": {"method": "r²SCAN", "program": "dft", "energy_above_hull_meV_per_atom": 9, "magnetic_order": "antiferromagnetic", "kind_of_order_is_decided_in_this_method": false}, "notes_on_the_results": {"notes": ["The parameters are for atoms at rest. Velocities are for the γ ray of 77.3 keV. The splitting has the sign of eQVzz, for the ground level's tabulated quadrupole moment Q of +547 mb (Stone, IAEA, INDC(NDS)-0833, 2021).", "At Au the isomer shift comes out as +4.31 to +4.45 mm/s.", "At Au the calculation gives a contact hyperfine field of size 0.0 to 47.1 T.", "By Löwdin's projections in the DFT code, Au's d orbitals hold 9.53 electrons, and dxy + dx²−y² − (dxz + dyz)/2 − dz² is +0.02, with z along the axis of Vzz. These counts move charge from anions to cations, so they compare only between sites with like neighbours, and to about 0.03 electron. A positive imbalance makes Vzz more positive, but uneven p orbitals, which aren't counted, often outweigh it.", "The isomer shift is against a source in Pt, from the density at the nucleus by a straight line that is fitted to the measured shifts of 12 sites. It misses those by nearly a fifth of their range, so the shift isn't given as a value.", "The remaining notes are on the crystal's structure and ground state.", "The magnetic order is undecided, since the lowest states are too close to rank with confidence.", "In its magnetic order, a distortion shifts atoms by up to 0.02 Å, which is averaged out in the structure that is given."]}, "run_times": {"this_property": ["r²SCAN single point with electric field gradients (16 atoms, 720 k-points, spin-polarised): 3.2 min on 16 vCPUs (Intel Xeon).", "r²SCAN single point with electric field gradients on a coarser k-mesh as a check (16 atoms, 360 k-points, spin-polarised): 64 s on 16 vCPUs (Intel Xeon).", "r²SCAN single point (16 atoms, 768 k-points, spin-polarised): 1.9 min on 16 vCPUs (Intel Xeon).", "Together these used 99 vCPU-minutes."]}}